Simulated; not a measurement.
{"formula": "La4TiO4Se4", "space_group": "C2/m", "property": "orbital make-up of the electronic states", "method": {"name": "r²SCAN, with Löwdin's projections of the states", "program": "our DFT code", "known_error": "In our tests on 61 crystals, our DFT code and VASP agreed within 0.05 eV on a centre and 1 point on a share nine times in ten, but another choice of orbitals often changes a share by 10 to 60% of itself, and typically moves a centre by 0.1 eV, or by 0.3 for an early metal's d and 0.7 for a metal's p."}, "notes": ["Our DFT code projects the states on free atoms' orbitals, made orthogonal by Löwdin's method, and our own script averages over energy, so counts and shares are approximate.", "A shell's centre is the mean energy of the middle 80% of its filled states, over all its element's atoms, and its marks are the means around their 10% and 90% points. Its count includes its share of the bonds, so a formally empty shell has one too.", "What a shell has below the lowest energy that is counted, as in the 2s bands of N, O and F, is left out, so its count can be short.", "Energies are from the valence-band top, and states are counted down to −12 eV. A shell may have gaps between its marks, so its centre is a mean and needn't be a level. Weight in a distant band can pull a mark far out, and the centre too.", "The shares of the highest filled and the lowest empty state are means over any states that are degenerate with them. Those within 0.3 eV can differ, since a flatter band nearby can outweigh that state.", "The rest of the states lies in shells that aren't named, such as most elements' outer s, or in no orbital, as between the atoms. Most metals' empty p shells aren't projected on, so their neighbours' counts and shares take in part of that weight.", "The d shell of La is wide enough to take in part of the neighbours' states, so its weight in the filled states can be too high.", "The f shell of La is empty in the free atom, so its count is mixed in from other states, and its weight in the filled states depends much on the projection.", "These states are calculated without spin–orbit coupling, which would split Se 4p."], "values": {"filled_shells": {"La 5d": {"electrons_per_atom": 1.4, "centre_eV": -2.98, "lower_mark_eV": -6.8, "upper_mark_eV": -0.9}, "La 4f": {"electrons_per_atom": 0.2, "centre_eV": -2.08, "lower_mark_eV": -3.9, "upper_mark_eV": -0.5}, "Ti 3d": {"electrons_per_atom": 2.3, "centre_eV": -3.17, "lower_mark_eV": -5.1, "upper_mark_eV": -1.4}, "O 2p": {"electrons_per_atom": 4.7, "centre_eV": -3.32, "lower_mark_eV": -4.5, "upper_mark_eV": -1.8}, "Se 4p": {"electrons_per_atom": 4.7, "centre_eV": -1.48, "lower_mark_eV": -3.1, "upper_mark_eV": -0.4}}, "shares_within_0.3_eV_of_the_valence_band_top_percent": {"Se 4p": 80, "La 5d": 7, "O 2p": 5, "La 4f": 3, "Ti 3d": 1, "the rest": 3}, "shares_within_0.3_eV_of_the_conduction_band_bottom_percent": {"Ti 3d": 79, "Se 4p": 12, "La 5d": 2, "La 4f": 1, "O 2p": 1, "the rest": 5}, "shares_of_the_highest_filled_state_percent": {"Se 4p": 86, "O 2p": 5, "La 5d": 4, "La 4f": 3, "the rest": 2}, "shares_of_the_lowest_empty_state_percent": {"Ti 3d": 83, "Se 4p": 6, "La 5d": 3, "La 4f": 1, "O 2p": 1, "the rest": 6}}, "structure": {"cell": {"a": 16.536, "b": 3.924, "c": 10.017, "beta": 117.81}, "sites": [["La", "4i", 0.2245, 0, 0.3222], ["La", "4i", 0.4762, 0, 0.6724], ["Ti", "2a", 0, 0, 0], ["O", "4i", 0.0497, 0, 0.2126], ["O", "4i", 0.3176, 0, 0.5914], ["Se", "4i", 0.1154, 0, 0.6292], ["Se", "4i", 0.3854, 0, 0.9823]], "relaxed_in": "r²SCAN", "starting_structure": "a calculated one, made by putting other elements into a structure from the Materials Project or the Crystallography Open Database and relaxing it with the learned potential PET-OMat"}, "ground_state": {"method": "r²SCAN", "program": "our DFT code", "energy_above_hull_meV_per_atom": 17, "magnetic_order": "none"}, "notes_on_the_results": {"notes": ["The remaining notes are on the crystal's structure and ground state.", "At its size, the gap in r²SCAN is typically 20 to 40% too narrow, by our tests, and can be under half the real one."]}, "run_times": {"this_property": ["Our DFT code, r²SCAN single point with density of states (13 atoms, 8×8×8 k-mesh, 15×15×15 k-mesh for the density of states): 2.2 min on 16 vCPUs (AMD EPYC)."]}}